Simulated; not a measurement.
{"formula": "NbRuPt", "space_group": "Cmcm", "property": "orbital make-up of the electronic states", "method": {"name": "r²SCAN, with Löwdin's projections of the states", "program": "our DFT code", "known_error": "In our tests on 61 crystals, our DFT code and VASP agreed within 0.05 eV on a centre and 1 point on a share nine times in ten, but another choice of orbitals often changes a share by 10 to 60% of itself, and typically moves a centre by 0.1 eV, or by 0.3 for an early metal's d and 0.7 for a metal's p."}, "notes": ["Our DFT code projects the states on free atoms' orbitals, made orthogonal by Löwdin's method, and our own script averages over energy, so counts and shares are approximate.", "A shell's centre is the mean energy of the middle 80% of its filled states, over all its element's atoms, and its marks are the means around their 10% and 90% points. Its count includes its share of the bonds, so a formally empty shell has one too.", "Energies are from the Fermi level, and states are counted down to −12 eV, or −17 for Nb 4d. A shell may have gaps between its marks, so its centre is a mean and needn't be a level. Weight in a distant band can pull a mark far out, and the centre too.", "Densities of states are of both spins, and are converged to about 5%, except beside narrow peaks and in dips. Those at the Fermi level are averaged over about 0.1 eV, so beside a steep edge they take in its tail.", "The rest of the states lies in shells that aren't named, such as most elements' outer s, or in no orbital, as between the atoms. Most metals' empty p shells aren't projected on, so their neighbours' counts and shares take in part of that weight.", "These states are calculated without spin–orbit coupling, which would split Pt 5d."], "caution": "The crystal's structure or ground state is in some doubt; see the notes after the results.", "values": {"filled_shells": {"Nb 4d": {"electrons_per_atom": 4.1, "centre_eV": -2.82, "lower_mark_eV": -5.7, "upper_mark_eV": -0.5}, "Ru 4d": {"electrons_per_atom": 7.2, "centre_eV": -2.56, "lower_mark_eV": -5.1, "upper_mark_eV": -0.6}, "Pt 5d": {"electrons_per_atom": 8.8, "centre_eV": -3.93, "lower_mark_eV": -5.6, "upper_mark_eV": -1.5}}, "states_at_the_fermi_level_per_eV_per_atom": 0.89, "mean_states_per_eV_per_atom_in_ranges_from_the_fermi_level": {"−1.5 to 0 eV": 1.01, "−0.3 to 0 eV": 1.08, "0 to 0.3 eV": 0.61, "0 to 1.5 eV": 0.66}, "shares_at_the_fermi_level_percent": {"Ru 4d": 37, "Nb 4d": 35, "Pt 5d": 15, "the rest": 13}, "states_at_the_fermi_level_per_eV_per_atom_of_its_element": {"Nb 4d": 0.93, "Ru 4d": 0.98, "Pt 5d": 0.41}}, "structure": {"cell": {"a": 3.968, "b": 11.728, "c": 3.998}, "sites": [["Nb", "4c", 0, 0.1013, 0.25], ["Ru", "4c", 0, 0.7511, 0.25], ["Pt", "4c", 0, 0.4188, 0.25]], "relaxed_in": "r²SCAN", "starting_structure": "a calculated one from the Alexandria database"}, "ground_state": {"method": "r²SCAN", "program": "our DFT code", "energy_above_hull_meV_per_atom": 108, "magnetic_order": "none"}, "notes_on_the_results": {"notes": ["Within 1.5 eV of the Fermi level the density of states, per eV and atom and averaged over about 0.1 eV, is highest (1.38) at the lower end of that range. Within 1.5 eV of the Fermi level it is lowest (0.51) at +0.30 eV.", "The remaining notes are on the crystal's structure and ground state.", "The crystal lies 108 meV per atom above another structure of this formula, one from our own calculations in space group Cmmm."]}, "run_times": {"this_property": ["Our DFT code, r²SCAN single point with density of states (6 atoms, 900 k-points, 5,508-point k-mesh for the density of states): 50 s on 16 vCPUs (Intel Xeon)."]}}